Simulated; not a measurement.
{"formula": "Ti5Ga2C3", "space_group": "R-3m", "property": "plasma frequency and Fermi velocity", "method": {"name": "r²SCAN", "program": "The DFT code and BoltzTraP2 26.3.1", "known_error": "In our tests on 28 metals, its plasma frequencies missed the measured ones by 13% in the median and were mostly too high, most of all in the magnets Fe and FeSn, at 1.7 and 2.6 times the measured."}, "notes": ["BoltzTraP2 interpolated the bands from 450 irreducible k-points. The sums over the Fermi surface are at 300 K, without spin–orbit coupling. The plasma frequency is Drude's, unscreened. All electrons are taken to have one mean free path λ, which isn't calculated. Correlations that make electrons heavier are left out."], "values": {"plasma_frequency_eV": 3.52, "rms_fermi_velocity_1e5_m_per_s": 4.56, "resistivity_times_mean_free_path_1e-16_ohm_m2": 18.9, "lowest_plasma_frequency_eV": 1.33, "highest_plasma_frequency_eV": 4.2, "resistivity_times_mean_free_path_along_best_axis_1e-16_ohm_m2": 13.5, "resistivity_times_mean_free_path_along_worst_axis_1e-16_ohm_m2": 102}, "structure": {"cell": {"a": 3.074, "c": 47.414}, "sites": [["Ti", "3a", 0, 0, 0], ["Ti", "6c", 0, 0, 0.1908], ["Ti", "6c", 0, 0, 0.2835], ["Ga", "6c", 0, 0, 0.0964], ["C", "3b", 0, 0, 0.5], ["C", "6c", 0, 0, 0.3606]], "relaxed_in": "r²SCAN", "starting_structure": "a calculated one, made by putting other elements into a structure from the Materials Project or the Crystallography Open Database and relaxing it with the learned potential PET-OMat"}, "ground_state": {"method": "r²SCAN", "program": "dft", "energy_above_hull_meV_per_atom": 0, "magnetic_order": "none"}, "notes_on_the_results": {"notes": ["The plasma frequency is 4.20 eV in the ab plane and 1.33 along c, with a root mean square of 3.52.", "The resistivity times λ is 13.5 × 10⁻¹⁶ Ω m² in the ab plane and 102 along c, with a harmonic mean of 18.9."]}, "run_times": {"this_property": ["r²SCAN single point with band energies (10 atoms, 338 k-points, bands at 65 k-points): 9 s on 4 vCPUs (AMD EPYC).", "r²SCAN single point with band energies, 4 runs (10 atoms, 338 k-points): from 7 s (bands at 196 k-points) to 12 s (bands at 450 k-points) on 16 vCPUs (AMD EPYC), summing to 37 s.", "BoltzTraP2, band interpolation and Boltzmann transport, 3 runs (10 atoms, 5 bands): from 4 s (65 irreducible k-points) to 4 s (450 irreducible k-points) on 4 vCPUs (AMD EPYC), summing to 12 s.", "Together these used 11 vCPU-minutes."]}}